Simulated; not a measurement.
{"series": "Ir on Al's site in AlN, at each charge, as a scatterer of heat", "what_changes": "the charge", "about": "These values are gathered from the members' own records, and the series may have further members that aren't given here. A pair of members is compared in the methods that have both. The methods disagree on it if two put it in opposite orders, each by more than any stated margin, and it's otherwise too close to tell if one is within that margin. Signs are counted likewise. A percentage is null where the mean size is within the margin. Agreement between methods doesn't show that they're right.", "quantities": [{"quantity": "the thermal resistivity that 1e20 defects per cm³ add at 300 K, in m K/kW", "methods_and_checks": ["Each value is from VASP's force constants in that method, our T-matrix for one defect, and phono3py's Boltzmann equation, with our own sum over the three lowest branches. HSE06 and PBEsol take part of their force constants from r²SCAN, so the three aren't independent. Scattering by free carriers is left out, and for dopants that give them the measured added resistivity is typically four times r²SCAN's. For other impurities r²SCAN's is typically off by a factor of 1.6, either way. Both missed our pass mark of 1.5. Defects nearly always lower the conductivity, so the tally of signs says little here."], "members": [{"member": "a charge of +2", "r²SCAN": 7.31, "HSE06": 7.48, "PBEsol": 8.12}, {"member": "a charge of −1", "r²SCAN": 5.91, "HSE06": 5.71, "PBEsol": 6.47}], "agreement": {"all methods": {"on_each_member's_sign": {"agree": 2, "disagree": 0}, "on_each_pair's_order": {"agree": 1, "disagree": 0}}, "HSE06 against r²SCAN": {"on_each_member's_sign": {"agree": 2, "disagree": 0}, "on_each_pair's_order": {"agree": 1, "disagree": 0}, "mean_difference": -0.015, "mean_absolute_difference_as_percent_of_the_mean_size": 2.8, "mean_absolute_difference_in_changes_between_members_as_percent_of_their_mean_size": 26.4}, "PBEsol against r²SCAN": {"on_each_member's_sign": {"agree": 2, "disagree": 0}, "on_each_pair's_order": {"agree": 1, "disagree": 0}, "mean_difference": 0.685, "mean_absolute_difference_as_percent_of_the_mean_size": 10.4, "mean_absolute_difference_in_changes_between_members_as_percent_of_their_mean_size": 17.9}}}, {"quantity": "the fall in the conductivity, as a mean over directions, at 300 K with 1e20 defects per cm³, in per cent", "methods_and_checks": ["Each value is from VASP's force constants in that method, our T-matrix for one defect, and phono3py's Boltzmann equation, with our own sum over the three lowest branches. HSE06 and PBEsol take part of their force constants from r²SCAN, so the three aren't independent. Scattering by free carriers is left out, and for dopants that give them the measured added resistivity is typically four times r²SCAN's. For other impurities r²SCAN's is typically off by a factor of 1.6, either way. Both missed our pass mark of 1.5. Defects nearly always lower the conductivity, so the tally of signs says little here."], "members": [{"member": "a charge of +2", "r²SCAN": 71.2, "HSE06": 71.4, "PBEsol": 71.5}, {"member": "a charge of −1", "r²SCAN": 66.7, "HSE06": 65.6, "PBEsol": 66.6}], "agreement": {"margin": 1.0, "all methods": {"on_each_member's_sign": {"agree": 2, "disagree": 0}, "on_each_pair's_order": {"agree": 1, "disagree": 0}}, "HSE06 against r²SCAN": {"on_each_member's_sign": {"agree": 2, "disagree": 0}, "on_each_pair's_order": {"agree": 1, "disagree": 0}, "mean_difference": -0.45, "mean_absolute_difference_as_percent_of_the_mean_size": 0.9, "mean_absolute_difference_in_changes_between_members_as_percent_of_their_mean_size": 28.9}, "PBEsol against r²SCAN": {"on_each_member's_sign": {"agree": 2, "disagree": 0}, "on_each_pair's_order": {"agree": 1, "disagree": 0}, "mean_difference": 0.1, "mean_absolute_difference_as_percent_of_the_mean_size": 0.3, "mean_absolute_difference_in_changes_between_members_as_percent_of_their_mean_size": 8.9}}}, {"quantity": "the guest's mean stiffness against being moved alone, as a change in per cent from that of the atom that it replaces", "methods_and_checks": ["Each value is from VASP's force constants in that method, our T-matrix for one defect, and phono3py's Boltzmann equation, with our own sum over the three lowest branches. HSE06 and PBEsol take part of their force constants from r²SCAN, so the three aren't independent. Scattering by free carriers is left out, and for dopants that give them the measured added resistivity is typically four times r²SCAN's. For other impurities r²SCAN's is typically off by a factor of 1.6, either way. Both missed our pass mark of 1.5."], "members": [{"member": "a charge of +2", "r²SCAN": 19.0, "HSE06": 30.0, "PBEsol": 30.0}, {"member": "a charge of −1", "r²SCAN": -56.0, "HSE06": -53.0, "PBEsol": -56.0}], "agreement": {"margin": 2.0, "all methods": {"on_each_member's_sign": {"agree": 2, "disagree": 0}, "on_each_pair's_order": {"agree": 1, "disagree": 0}}, "HSE06 against r²SCAN": {"on_each_member's_sign": {"agree": 2, "disagree": 0}, "on_each_pair's_order": {"agree": 1, "disagree": 0}, "mean_difference": 7.0, "mean_absolute_difference_as_percent_of_the_mean_size": 18.7, "mean_absolute_difference_in_changes_between_members_as_percent_of_their_mean_size": 10.7}, "PBEsol against r²SCAN": {"on_each_member's_sign": {"agree": 2, "disagree": 0}, "on_each_pair's_order": {"agree": 1, "disagree": 0}, "mean_difference": 5.5, "mean_absolute_difference_as_percent_of_the_mean_size": 14.7, "mean_absolute_difference_in_changes_between_members_as_percent_of_their_mean_size": 14.7}}}]}